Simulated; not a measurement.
{"formula": "Ca6Au5P", "space_group": "Cmmm", "property": "Bader charges", "method": {"name": "r²SCAN, with Bader's analysis of the density", "program": "our DFT code", "known_error": "In our tests on over 100 crystals, our DFT code's and VASP's mean charges of an element differed by 0.01 e in the median, and by about 0.3 e at most, in perchlorates, where our DFT code's match a calculation with all the electrons."}, "notes": ["Sites are numbered by element in the order of the structure's list, and are given only where an element's atoms differ by 0.05 e or more.", "A Bader charge is not an oxidation state: in a salt it's usually smaller, and in an alloy it also counts how the atoms share the space.", "Our own script averages the atoms' charges, and gives any maximum of the density on a bond between two like atoms of a non-metal or metalloid to those atoms.", "Electrons between the atoms, as in an electride, count as an atom's unless the density has a maximum there.", "The values leave out spin–orbit coupling."], "structure": {"cell": {"a": 5.027, "b": 15.395, "c": 7.186}, "sites": [["Ca", "4k", 0, 0, 0.2581], ["Ca", "8n", 0, 0.3384, 0.2498], ["Au", "2b", 0.5, 0, 0], ["Au", "4i", 0, 0.1683, 0], ["Au", "4j", 0, 0.1795, 0.5], ["P", "2c", 0.5, 0, 0.5]], "relaxed_in": "r²SCAN", "starting_structure": "a calculated one from the Alexandria database"}, "values": {"mean_charges_e": {"Ca": 1.4, "Au": -1.32, "P": -1.79}, "charges_of_unlike_sites_e": {"Au1": -1.32, "Au2": -1.4, "Au3": -1.24}, "mean_basin_volumes_Å3": {"Ca": 13.7, "Au": 32.5, "P": 33.4}}, "ground_state": {"method": "r²SCAN", "program": "our DFT code", "energy_above_hull_meV_per_atom": 53, "magnetic_order": "none"}, "run_times": {"this_property": ["Our DFT code, r²SCAN single point with Bader charges (12 atoms, 320 k-points): 13 s on 16 vCPUs (AMD EPYC)."]}}